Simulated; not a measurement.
{"formula": "RbTlCdBr4", "space_group": "P2_1/m", "property": "refractive index and optical absorption", "method": {"name": "r²SCAN+rVV10 by independent particles, moved to HSE06's gap, without excitons, local fields, phonons or spin–orbit coupling", "program": "dft", "known_error": "In our tests on 54 crystals with direct gaps over 1.2 eV, it missed the refractive index measured below the gap by 3% on average, while Abbe numbers were about a quarter too high, and absorption near the edge was often only half the measured."}, "notes": ["If p, d or f levels of Tl form a band edge, spin–orbit coupling mixes them, which can brighten a weak or forbidden transition, though not one that parity forbids.", "The onsets rest on HSE06's gap, which is too narrow in such halides, and leave out excitons, which lower a real edge and so take back part of that error. In our tests on five, that gap lay from 1.5 eV under the measured edge of absorption to 0.3 above it.", "In our tests on five halides of Tl or Pb, HSE06's gap with the coupling was 0.4 to 1.0 eV narrower than the measured one.", "Coordinates of k are in the reciprocal axes of the conventional cell.", "The remaining notes are on the crystal's structure and ground state.", "Without spin–orbit coupling, the gap in r²SCAN+rVV10 of a halide of Tl or Pb is typically about 10% too narrow."], "caution": "Some of these results are doubtful; see the notes after them.", "structure": {"cell": {"a": 7.453, "b": 7.465, "c": 9.339, "beta": 108.11}, "sites": [["Rb", "2e", 0.2456, 0.25, 0.4387], ["Tl", "2e", 0.2783, 0.25, 0.9455], ["Cd", "2e", 0.7291, 0.25, 0.8124], ["Br", "2e", 0.9162, 0.25, 0.6209], ["Br", "2e", 0.9227, 0.25, 0.0942], ["Br", "4f", 0.5143, 0.0124, 0.252]], "relaxed_in": "r²SCAN+rVV10", "starting_structure": "a calculated one from the Alexandria database"}, "values": {"refractive_index_at_long_wavelengths": 1.87, "electronic_permittivity": 3.5, "refractive_index_at_589_nm": 1.92, "refractive_index_at_589_nm_by_polarisation": {"along b": 1.89, "perpendicular to the bc plane": 1.92, "along c": 1.95}, "birefringence_at_long_wavelengths": 0.056, "birefringence_at_589_nm": 0.06, "abbe_number": 24, "onset_of_direct_absorption_at_1_per_μm_eV": 4.64, "onset_above_band_gap_eV": 0.2, "onset_of_direct_absorption_at_10_per_μm_eV": 4.85, "direct_absorption_at_589_nm_per_μm": 0, "efficiency_of_an_ideal_solar_cell_0.5_μm_thick_by_direct_absorption_percent": 0.0}, "ground_state": {"method": "r²SCAN+rVV10", "program": "dft", "energy_above_hull_meV_per_atom": 49, "magnetic_order": "none"}, "notes_on_the_results": {"notes": ["Every transition is moved up by 0.62 eV, which makes the least direct gap 4.64 eV, as in HSE06. The band gap in HSE06 is 4.45 eV, and without phonons nothing is absorbed between the two.", "The transition across r²SCAN+rVV10's least direct gap, at a point near k = (0.26, 0.03, 0.04), is weak: its Kane energy 2|p|²/m is 0.96 eV, as a mean over polarisations. The first transition at that point whose mean Kane energy is 1 eV or more lies 0.10 eV higher.", "The polarisations' onsets lie close together: their spread, from where one reaches 1 per μm to where all do, is 0.07 eV.", "Up to 12 eV, the mean ε₂, smoothed by 0.1 eV, has peaks of 5.1 at 6.3 eV, 3.8 at 8.2 eV and 3.7 at 9.5 eV.", "Spin–orbit coupling, which is left out, narrows the least direct gap by 0.15 eV, and may move the onsets by as much."]}, "run_times": {"this_property": ["HSE06 single point with band energies (14 atoms, 18 k-points, bands at 9 k-points): 67 s on 16 vCPUs (Intel Xeon).", "r²SCAN+rVV10 single point with independent-particle optics (14 atoms, 36 k-points, 154 bands, k·p interpolation between the k-points): 79 s on 4 vCPUs (Intel Xeon).", "r²SCAN+rVV10 single point with independent-particle optics (14 atoms, 36 k-points, 1 k-point for the optics, 40 empty bands): 42 s on 4 vCPUs (Intel Xeon).", "Together these used 26 vCPU-minutes."]}}